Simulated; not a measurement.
{"property": "core-level binding energies and their shifts (XPS)", "surface": "α-cristobalite SiO₂(101) with 4.9 F per nm²", "species": "N2H4 (hydrazine), adsorbed whole. 1 of its N is bonded to 1 Si of the surface.", "structure_from": "r²SCAN+rVV10 in our DFT code relaxed it, after a search with a learned potential. It's the lowest structure found in which the adsorbate stays whole, and its reactions, which may lead lower, weren't searched for. In that functional it lies at -0.58 eV from the clean slab and the free adsorbate.", "series": ["Core levels after adsorption of N2H4 on fluorinated crystalline oxides, changing the oxide", "Core levels after adsorption of N2H4 on α-cristobalite SiO₂(101), changing how the surface is ended"], "slab": "The slab was cut from the bulk crystal, with two sheets of tetrahedra. Its lowest layers are held at the bulk's places, and their cut bonds are capped with H. Its top was annealed with the learned potential PET-MAD-S 1.6, and r²SCAN+rVV10 then chose among several forms. Here its cell has 56 O, 32 Si, 12 H, 8 F and 2 N in all, on 1.63 nm², which makes 0.61 of the added species per nm².", "definition": "A binding energy is the energy that takes one electron out of that atom's core shell, with the other electrons relaxed and the nuclei held, as in the main line of an X-ray photoelectron spectrum (XPS). It counts from the clean face's vacuum level, with the substrate's own lines held where they are on the clean face, as spectra are aligned in practice. A measured spectrum counts from the sample's Fermi level, and so lies several eV lower, so it's the distances between the lines here, the substrate's included, that compare with one. A shift is this line less the other, so that a positive one is a higher binding energy. Its initial-state part is the change in the depth of the shell's Kohn–Sham level without a hole, and its final-state part is the rest, which is negative where the hole is better screened. Satellites, multiplets and vibrations are left out.", "method": "Plane-wave PAW DFT in VASP 6.6.1, in r²SCAN, HSE06 and PBEsol, all on that one structure, with a cutoff of 450 eV, real-space projectors, Gaussian smearing of 0.05 eV, the Γ point, and the Coulomb kernel cut off across the vacuum. The PAW files are O, Si_GW, H, F and N_GW. Each energy is the difference of two self-consistent total energies, with and without the hole (ΔSCF). The hole is spherical and has no spin, and the rest of the core is frozen. The runs have no spin. The electron leaves the slab. Our own classical correction turns the thin slab, with a hole in every cell, into a thick solid with one hole. It treats the hole as a charge in a layered dielectric (after Komsa and Pasquarello, Phys. Rev. Lett. 110, 095505, 2013), whose permittivity is the slab's own answer to a field in r²SCAN. With a hole the bands' fillings are held, with few or no empty bands, so VASP's warnings of too few bands and of their order are expected. The energy is minimised until a step gains under 3 meV, or for at most 16 steps (twice, if those still gain over 30), in PBEsol from the ground state's orbitals, and then in each other functional from the last one's. That aims at the state which grows out of the ground state, though where the hole pulls an empty level down, electrons can drift into it. Charges are Bader's, from critic2, and count the hole's own. They're only a rough guide to a shift, since a hole makes its atom's basin swell, and the border between two atoms of one element moves easily. So a species' gain of Bader electrons overstates what the hole draws from the slab, most of all where its atom is bonded to the surface. A bond here is a distance within about 0.4 Å of the sum of two covalent radii.", "scale": "The calculation gives only differences, so each functional is made to match one measured line of each element, which no shift depends on: N 1s at 405.52 eV in NH3 gas (as given by Jana and Herbert, 2023); Si 2p3/2 at 107.1 eV in SiH4 gas (our estimate from the 107.3 eV that Ozaki et al., 2016 give for Si 2p, which we take for the doublet's centre); O 1s at 539.9 eV in H2O gas (as given by Ozaki et al., 2016).", "known_errors": "Our lab check was on OH, water and small molecules on oxides, half of them on TiO₂. r²SCAN missed 14 measured shifts between two lines of one element in one sample by 0.30 eV on average, or 11% of their mean size (HSE06 by 0.31 eV and PBEsol by 0.29 eV), and by 1.1 at most, and had the right sign in 14 of the 14 of 0.2 eV or more. It missed 4 distances between lines of unlike elements by 0.34 eV on average, or 0.16% (HSE06 by 0.26 eV and PBEsol by 0.53 eV), and by 0.5 at most. That met our own marks. It had no case like this one, with such a species on this sort of substrate, so these values' errors may be larger. On the molecules by which we chose the PAW files, r²SCAN's shifts differed on average from those of all-electron PySCF, whose whole core relaxes, by 0.04 eV for N (1%; 8 molecules; 0.02 eV in the final-state part alone), 0.18 eV for Si (7%; 6 molecules; 0.11 eV in the final-state part alone) and 0.03 eV for O (2%; 8 molecules; 0.05 eV in the final-state part alone). In tests on a few insulators and semiconductors, a line moved by 0.03 eV on average and 0.16 at most with the holes twice as far apart, at the same coverage (21 holes, in PBEsol); by 0.03 eV on average and 0.10 at most with a thicker slab (9 holes, in PBEsol); by 0.01 eV on average and 0.08 at most with a finer k-mesh (15 holes, in PBEsol); by 0.03 eV on average and 0.13 at most with a cutoff of 600 eV and exact projectors (9 holes, in r²SCAN). Between our thin slabs of one compound, the distance of the substrate's own lines from each other varies by up to about 0.4 eV (0.7 in SrTiO₃). No shift of a surface species from a free molecule was checked against measurements, and such a one also has the error of the face's vacuum level. The lines are for this coverage, and include the field of the species in the other cells. In three PBEsol tests outside metals, a quarter of the coverage moved a line by 0.14 to 0.37 eV, or 14 to 27% of the species' change to the vacuum level. A line also depends on its structure: bonds 0.02 Å shorter moved one molecule's Hf 4f by 0.22 eV.", "substrate": {"about": "Its own lines are of a hole on one atom near the clean slab's middle, which is only 4 Å under its outermost atoms, moved by their initial-state shifts to the mean of that element's atoms there.", "binding_energy_eV": {"Si 2p3/2": {"r²SCAN": 109.78, "HSE06": 109.84, "PBEsol": 109.51}, "O 1s": {"r²SCAN": 538.98, "HSE06": 538.97, "PBEsol": 538.93}}, "electronic_permittivity_in_the_slab's_middle_in_r²SCAN": 2.2, "change_of_the_vacuum_level_from_the_clean_face's_in_r²SCAN_eV": -0.98}, "lines": [{"line": "N 1s", "atom": "N1", "which_is": "N in N2H4, bonded to 2 H and N, and to Si of the surface", "atoms_like_it_with_itself": 1, "bond_lengths_ang": {"H": [1.02, 1.02], "N": [1.44], "surface Si": [2.12]}, "height_over_the_clean_face's_outermost_heavy_atom_ang": 0.5, "binding_energy_eV": {"r²SCAN": 408.01, "HSE06": 408.06, "PBEsol": 407.99}, "shifts": [{"from": "free N2H4's N bonded to 2 H and N", "eV": {"r²SCAN": 2.06, "HSE06": 2.07, "PBEsol": 1.98}, "initial-state_part_in_r²SCAN_eV": 3.23, "final-state_part_in_r²SCAN_eV": -1.17}], "in_r²SCAN": {"bader_charge_without_and_with_the_hole_e": [-0.9, -0.99], "species'_gain_of_bader_electrons_with_the_hole": 0.14, "correction_for_the_hole's_images_already_included_eV": 2.12}}, {"line": "N 1s", "atom": "N2", "which_is": "N in N2H4, bonded to 2 H and N", "atoms_like_it_with_itself": 1, "bond_lengths_ang": {"H": [1.01, 1.02], "N": [1.44]}, "height_over_the_clean_face's_outermost_heavy_atom_ang": 0.4, "binding_energy_eV": {"r²SCAN": 407.21, "HSE06": 407.25, "PBEsol": 407.13}, "shifts": [{"from": "free N2H4's N bonded to 2 H and N", "eV": {"r²SCAN": 1.25, "HSE06": 1.26, "PBEsol": 1.13}, "initial-state_part_in_r²SCAN_eV": 2.2, "final-state_part_in_r²SCAN_eV": -0.95}], "in_r²SCAN": {"bader_charge_without_and_with_the_hole_e": [-0.77, -0.9], "species'_gain_of_bader_electrons_with_the_hole": 0.11, "correction_for_the_hole's_images_already_included_eV": 2.13}}, {"line": "Si 2p3/2", "atom": "Si3", "which_is": "surface Si bonded to F and 3 O, and to N of the species", "atoms_like_it_with_itself": 1, "bond_lengths_ang": {"F": [1.61], "O": [1.64, 1.64, 1.68], "species N": [2.12]}, "height_over_the_clean_face's_outermost_heavy_atom_ang": -1.3, "binding_energy_eV": {"r²SCAN": 109.9, "HSE06": 109.98, "PBEsol": 109.6}, "shifts": [{"from": "the substrate's own line", "eV": {"r²SCAN": 0.12, "HSE06": 0.13, "PBEsol": 0.09}, "initial-state_part_in_r²SCAN_eV": 0.16, "final-state_part_in_r²SCAN_eV": -0.04}], "in_r²SCAN": {"bader_charge_without_and_with_the_hole_e": [3.24, 3.43], "correction_for_the_hole's_images_already_included_eV": 1.96}}], "agreement_of_the_functionals": {"shifts_whose_sign_they_agree_on": 2, "shifts_whose_sign_they_disagree_on": 0, "other_shifts_within_0.1_eV_of_zero_in_one_or_more": 1, "their_mean_span": "0.09 eV, or 8% of the shifts' mean size"}, "clean_face's_top_atoms'_binding_energies_in_r²SCAN_eV": ["Si bonded to F and 3 O, 1.4 Å deep: 110.02", "Si bonded to 4 O, 2.4 Å deep: 109.81", "Si bonded to F and 3 O, 1.9 Å deep: 110.06", "Si bonded to 4 O, 2.9 Å deep: 109.77"], "structure": {"about": "In Å, with z along the outward normal. The atoms with lines are numbered, and the rest of the species and the slab's nearest atoms follow.", "cell_ang": [[12.857, 0.0, 0.0], [-2.052, 12.692, 0.0], [0.0, 0.0, 20.0]], "atoms": ["N1 0.00 0.00 0.00", "N2 0.43 1.37 -0.06", "Si3 0.35 -1.15 -1.75", "H 0.29 1.82 0.84", "H 1.42 1.34 -0.25", "H -1.01 0.01 0.09", "H 0.38 -0.49 0.81", "F 0.20 -2.32 -0.65", "O -1.00 -0.39 -2.29", "O 1.75 -0.30 -1.84", "O 0.58 -2.19 -3.05", "O 2.76 2.06 -2.45", "F 1.90 3.95 -0.93", "F -3.46 1.43 -0.50", "Si 1.54 -3.41 -3.39", "Si 2.64 0.51 -2.90", "Si 1.90 3.42 -2.41", "Si -2.15 -0.36 -3.40", "O 0.40 3.11 -2.90", "O 2.78 -3.45 -2.35", "O 2.02 0.40 -4.39", "O -2.05 3.03 -1.89", "F -3.43 -2.30 -0.97"]}, "run_times": ["the ground state of a slab in VASP, in PBEsol and then r²SCAN and then HSE06, with its answer to a field (110 atoms): 1,589 s on 16 vCPUs (Intel Xeon).", "a core hole of a slab in VASP, in PBEsol and then r²SCAN and then HSE06, 3 runs (110 atoms): 490 to 609 s each on 16 vCPUs (AMD EPYC, Intel Xeon)."]}